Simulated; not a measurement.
{"formula": "BaSr5In6", "space_group": "Cmmm", "property": "Bader charges", "method": {"name": "r²SCAN, with Bader's analysis of the density", "program": "our DFT code", "known_error": "In our tests on over 100 crystals, our DFT code's and VASP's mean charges of an element differed by 0.01 e in the median, and by about 0.3 e at most, in perchlorates, where our DFT code's match a calculation with all the electrons."}, "notes": ["A Bader charge is not an oxidation state: in a salt it's usually smaller, and in an alloy it also counts how the atoms share the space.", "Our own script averages the atoms' charges, and gives any maximum of the density on a bond between two like atoms of a non-metal or metalloid to those atoms.", "Electrons between the atoms, as in an electride, count as an atom's unless the density has a maximum there."], "structure": {"cell": {"a": 5.797, "b": 17.417, "c": 8.145}, "sites": [["Ba", "2a", 0, 0, 0], ["Sr", "2d", 0, 0, 0.5], ["Sr", "4i", 0, 0.3329, 0], ["Sr", "4j", 0, 0.3356, 0.5], ["In", "4l", 0, 0.5, 0.2655], ["In", "8n", 0, 0.1703, 0.2628]], "relaxed_in": "r²SCAN", "starting_structure": "a calculated one from the Alexandria database"}, "values": {"mean_charges_e": {"Ba": 1.09, "Sr": 1.28, "In": -1.25}, "mean_basin_volumes_Å3": {"Ba": 30.4, "Sr": 22.1, "In": 45.1}}, "ground_state": {"method": "r²SCAN", "program": "our DFT code", "energy_above_hull_meV_per_atom": 31, "magnetic_order": "none"}, "run_times": {"this_property": ["Our DFT code, r²SCAN single point with Bader charges (12 atoms, 216 k-points): 15 s on 16 vCPUs (AMD EPYC)."]}}